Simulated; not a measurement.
{"formula": "TlBiTe2", "space_group": "R-3m", "property": "point defect", "of": {"defect": "Sn on Bi's site"}, "method": {"name": "HSE06 supercell at one k-point, with the atoms held where r²SCAN+rVV10 left them after a search in PBEsol, and corrected for its size", "program": "VASP 6.6.1, with our DFT code for the band gap and the permittivities, and pydefect 0.10.1 for the correction"}, "notes": ["Charges from +1 to −1 were calculated, in a supercell of 48 atoms whose images lie 12.2 Å apart. There, at one mean-value k-point, away from Γ, VASP relaxed eight defect structures with PBEsol, and then, with r²SCAN+rVV10, the best at each charge that the defect held. A relaxation stops, often at its first step in the second functional, once it is predicted to gain under 4 meV more in the first or 8 meV in the second, and that gain is counted. One that runs out of steps may have up to 50 meV left. The size correction (after Kumagai and Oba) uses a static permittivity of 65 to 114 by axis.", "Only the nearest neighbours are listed, so longer bonds may be left out.", "The remaining notes are on the crystal's structure and ground state.", "Without spin–orbit coupling, the gap in r²SCAN+rVV10 of a compound of Pb, Bi or Po can be far wider than the real one, as it is in PbTe and Bi₂Te₃.", "With spin–orbit coupling a gap in r²SCAN+rVV10 is usually too narrow, so it needn't be nearer the real one than the gap without."], "caution": "Some of these results are doubtful; see the notes after them.", "values": {"host_band_gap_eV": 0.67, "stable_charges": null, "transition_levels": null}, "structure": {"cell": {"a": 4.522, "c": 23.504}, "sites": [["Tl", "3a", 0, 0, 0], ["Bi", "3b", 0, 0, 0.5], ["Te", "6c", 0, 0, 0.242]], "relaxed_in": "r²SCAN+rVV10", "starting_structure": "a calculated one from the Materials Project"}, "ground_state": {"method": "r²SCAN+rVV10", "program": "our DFT code", "energy_above_hull_meV_per_atom": 0, "magnetic_order": "none"}, "notes_on_the_results": {"notes": ["VASP then ran HSE06 on three of the defect's structures and on the perfect cell, with the atoms held. Those are the states that were stable in r²SCAN or might become so, and the hybrid hasn't tested any other charge. The valence-band top is the perfect cell's highest level, moved by r²SCAN's step from its k-point to the true top, and the gap of 0.7 eV is HSE06's by our DFT code. Spin–orbit coupling is left out, and may narrow that gap by up to about 1 eV.", "A carrier is widely spread in the hybrid. In so small a cell its exchange with itself and the size correction then make its level too deep, so that isn't settled.", "A charge of +1 isn't counted, since its last carriers are probably the band's own, which only so small a cell holds near the defect.", "As the Fermi level rises through the gap, the defect's charge seems to go from +1 to −1. (+1/−1) isn't settled, and came out 0.10 eV above the valence-band top and 0.57 eV below the conduction-band bottom. It takes more than one electron at once, but there the charge 0 lies 0.03 eV higher, so near that a negative U isn't shown.", "Counting from the valence-band top, the study from r²SCAN+rVV10's energies, in the same gap, has (0/−1) shallow, under 0.01 eV from the valence-band top by a hydrogen-like model.", "At a charge of −1, it has 6 Te at 3.16 Å, where Bi had 6 Te at 3.15 Å. At a charge of +1, it has 6 Te at 3.01 to 3.05 Å, where Bi had 6 Te at 3.15 Å.", "At a charge of +1 a carrier has a wide orbital, which in so small a cell gains up to 0.08 eV too much by exchange with itself, so it may be bound that much less."], "on_the_method": {"known_error": "Twenty donors' levels were 0.13 eV from measured ones on average, but the eight deeper than 0.1 eV were 0.3 off and the worst 1.2."}}, "run_times": {"this_property": ["Our DFT code, r²SCAN single point, 2 runs (4 atoms): 7 s (64 k-points) and 10 s (256 k-points) on 4 vCPUs (AMD EPYC).", "Our DFT code, r²SCAN single point with band energies, 3 runs (4 atoms, 196 k-points): from 5 s (bands at 11 k-points) to 15 s (bands at 98 k-points) on 4 vCPUs (AMD EPYC), summing to 27 s.", "Our DFT code, HSE06 single point with band energies (4 atoms, 108 k-points, bands at 2 k-points): 33 s on 16 vCPUs (AMD EPYC).", "Our DFT code, r²SCAN single point with band energies (4 atoms, 196 k-points, bands at 4 k-points): 8 s on 4 vCPUs (Intel Xeon 6975P-C).", "Our DFT code, r²SCAN DFPT Γ-point phonons, permittivity and Born charges with their ground state (4 atoms, 256 k-points, further k-points of its own for the field's response): 3.3 min on 4 vCPUs (Intel Xeon Platinum 8175M).", "pydefect, finite-size charge corrections, 11 runs: 2 to 3 s each on 4 vCPUs, summing to 29 s.", "Its runs, timed or not, include those on the perfect crystal, and the semilocal search for the defect's structures."]}}